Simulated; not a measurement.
{"formula": "Pd2AlSn4", "space_group": "R-3m", "property": "electric field gradients and quadrupole couplings", "method": {"name": "r²SCAN", "program": "our DFT code", "known_error": "In our tests on 74 crystals, 83 quadrupole couplings of various elements lay typically 10% from the measured ones, and within 25% four times in five, though small ones can be far off."}, "notes": ["The gradients are for atoms at rest. Vzz is the tensor's principal value of largest size. A coupling is the size of eQVzz/h, for the isotope's tabulated quadrupole moment Q (Stone, IAEA, INDC(NDS)-0833, 2021). A site's number counts its element's sites in the structure's order.", "Spin–orbit coupling is left out, which can move the gradients at and beside Sn. In our tests it moved some heavy elements' by next to nothing, and Bi's in Bi₂Se₃ by over half.", "The gradient at Pd is what is left of large parts that cancel. In our repeats of gradients over 0.3 × 10²¹ V/m² that passed our other checks, our DFT code's and VASP's sizes differed by over a quarter at 3 of 36 sites of Pd and 12 of 55 of Pt.", "The remaining notes are on the crystal's structure and ground state.", "r²SCAN puts grey tin, the reference for Sn, about 0.1 eV per atom too far below white tin, the metal (against the real difference in Mehl et al., arXiv:2010.07168). So a metal's formation energy can be about 0.1 eV too high for each Sn atom, as our fit to measured intermetallics also finds, with a wide scatter. That changes its energy above the hull only where elemental Sn is a competing phase."], "caution": "Some of these results are doubtful; see the notes after them.", "values": {"sites": {"Pd": {"Vzz_1e21_V_per_m2": 0.25, "asymmetry": 0.0, "isotope": "105Pd", "quadrupole_coupling_size_MHz": 3.98, "highest_NQR_line_MHz": 1.19}, "Al": {"Vzz_1e21_V_per_m2": -3.29, "asymmetry": 0.0, "Vzz_axis": "along c (towards a neighbouring Pd)", "isotope": "27Al", "quadrupole_coupling_size_MHz": 11.7, "highest_NQR_line_MHz": 3.5}, "Sn1": {"Vzz_1e21_V_per_m2": 1.7, "asymmetry": 0.0}, "Sn2": {"Vzz_1e21_V_per_m2": 3.51, "asymmetry": 0.0}}}, "structure": {"cell": {"a": 4.483, "c": 26.512}, "sites": [["Pd", "6c", 0, 0, 0.0954], ["Al", "3a", 0, 0, 0], ["Sn", "6c", 0, 0, 0.202], ["Sn", "6c", 0, 0, 0.3855]], "relaxed_in": "r²SCAN", "starting_structure": "a calculated one from the Alexandria database"}, "ground_state": {"method": "r²SCAN", "program": "our DFT code", "energy_above_hull_meV_per_atom": 100, "magnetic_order": "none"}, "notes_on_the_results": {"notes": ["By Löwdin's projections, Al's p orbital along the axis of Vzz holds 0.81 electrons, and the two across it 0.65 each on average. These counts move charge from anions to cations, so they compare only between sites with like neighbours, and to about 0.03 electron. In our tests an imbalance of under 0.2 electron followed the gradient poorly.", "At Pd, Sn1 and Sn2, a coarser mesh of k-points may change the gradient by up to a quarter, or by 0.04 × 10²¹ V/m² where it is small."]}, "run_times": {"this_property": ["Our DFT code, r²SCAN single point with electric field gradients (7 atoms, 2,916 k-points): 11 s on 16 vCPUs (AMD EPYC).", "Our DFT code, r²SCAN single point with electric field gradients (7 atoms, 1,372 k-points): 23 s on 4 vCPUs (AMD EPYC).", "Our DFT code, r²SCAN single point (7 atoms, 722 k-points): 27 s on 4 vCPUs (Intel Xeon).", "Together these used 6.3 vCPU-minutes."]}}